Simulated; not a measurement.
{"formula": "La2Au3Al", "space_group": "Pmm2", "property": "Bader charges", "method": {"name": "r²SCAN, with Bader's analysis of the density", "program": "our DFT code", "known_error": "In our tests on over 100 crystals, our DFT code's and VASP's mean charges of an element differed by 0.01 e in the median, and by about 0.3 e at most, in perchlorates, where our DFT code's match a calculation with all the electrons."}, "notes": ["Sites are numbered by element in the order of the structure's list, and are given only where an element's atoms differ by 0.05 e or more.", "A Bader charge is not an oxidation state: in a salt it's usually smaller, and in an alloy it also counts how the atoms share the space.", "Our own script averages the atoms' charges, and gives any maximum of the density on a bond between two like atoms of a non-metal or metalloid to those atoms.", "Electrons between the atoms, as in an electride, count as an atom's unless the density has a maximum there.", "The values leave out spin–orbit coupling."], "structure": {"cell": {"a": 3.825, "b": 4.624, "c": 8.198}, "sites": [["La", "1a", 0, 0, 0], ["La", "1b", 0, 0.5, 0.4784], ["Au", "1c", 0.5, 0, 0.331], ["Au", "1c", 0.5, 0, 0.6745], ["Au", "1d", 0.5, 0.5, 0.1308], ["Al", "1d", 0.5, 0.5, 0.8127]], "relaxed_in": "r²SCAN", "starting_structure": "a calculated one from the Open Quantum Materials Database"}, "values": {"mean_charges_e": {"La": 1.6, "Au": -1.4, "Al": 0.99}, "charges_of_unlike_sites_e": {"Au1": -0.95, "Au2": -1.86, "Au3": -1.38}, "mean_basin_volumes_Å3": {"La": 22.0, "Au": 28.8, "Al": 14.6}}, "ground_state": {"method": "r²SCAN", "program": "our DFT code", "energy_above_hull_meV_per_atom": 8, "magnetic_order": "none"}, "run_times": {"this_property": ["Our DFT code, r²SCAN single point with Bader charges (6 atoms, 594 k-points): 38 s on 4 vCPUs (AMD EPYC)."]}}